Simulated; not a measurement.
{"material": "amorphous Ge₁₆In₁₂Te₇₂", "family": "selector and phase-change alloys", "design": {"base": "Te", "second": "In", "second_percent": 12, "third": "Ge", "third_percent": 16, "fourth": null, "fourth_percent": 0}, "nominal_atomic_percent": {"Ge": 16.0, "In": 12.0, "Te": 72.0}, "method": "One cell of this glass, which learned potentials quenched from the melt and DFT then relaxed. One cell's values scatter about the glass's. The melts were cooled under a load, which was chosen to bring six trial glasses near their measured densities. So fast a quench leaves more disorder than a real glass has, and the composition may really crystallise or unmix. VASP then calculated the cells in r²SCAN+rVV10 at one k-point, without spin. A cell counts as relaxed if no force is over 0.15 eV/Å. A learned potential proposes how the ions follow a strain or a field, and directions in which it slides are pinned. That can leave one cell's modulus a fifth too high. The moduli are Voigt's averages, an upper bound. Neighbours are counted within 0.4 Å of the sum of their covalent radii but not across four-membered rings, and their means are over the atoms. The mean bond length averages each kind of bond's median. The formation energy is from the elements' crystals and molecules, whose runs had their own cutoff and k-meshes, with no correction. The electrons' responses are plain r²SCAN's. The spectrum is of independent electrons on a finer mesh, with the empty bands raised by HSE06's shift. Tauc's line is fitted where α is 100,000 to 400,000 per cm. The index is at 1550 nm, from that spectrum alone. The index leaves out the defects' absorption, below the Tauc gap or under 0.25 eV in r²SCAN. A nearly gapless cell's index can be a fifth from the others'.", "check_against_measurements": {"summary": "Against measurements on chalcogenide films and glasses, this method's mean error, and its root-mean-square error in a change, were: density 3% low and 4% (32 cases, and 1 with no value); Young's modulus 14% low and 20% (32 cases); index 7% high and 11% (18 cases); dielectric constant κ 4% high and 24% (8 cases, and 2 with no value); Tauc gap 22% low and 29% (27 cases). Over amorphous materials of all sorts, they were 1% high and 2% for 50 bond lengths, and 1% high and 13% for 53 coordination numbers. Between like materials the Tauc gap did no better than predicting no change. There were too few cases to judge dielectric constant κ. No formation energy or thermal conductivity was compared.", "properties": {"density": {"bar": "met", "least_change_taken_as_resolved": "10%"}, "Young's modulus": {"bar": "missed, with an error in a change of 20%, against a bar of 13% and 44% for predicting no change", "least_change_taken_as_resolved": "22%"}, "refractive index": {"bar": "missed, with an error in a change of 11%, against a bar of 3.5% and 22% for predicting no change", "least_change_taken_as_resolved": "13%"}, "mean bond length": {"bar": "missed, with an error in a change of 2.7% among films, against a bar of 2% and 22% for predicting no change", "least_change_taken_as_resolved": "4%"}, "mean coordination number": {"bar": "missed, with an error in a change of 13% (15% among films), against a bar of 10% and 69% for predicting no change", "least_change_taken_as_resolved": "17%"}}, "failed": {"Tauc gap, between like materials": "an error in a change of 29%, against a bar of 9% and 24% for predicting no change"}}, "atoms_in_the_cell": {"Ge": 16, "In": 12, "Te": 72}, "density_g_per_cm3": 5.639, "youngs_modulus_gpa": 23.552, "mean_coordination": 2.76, "mean_bond_length_angstrom": 2.769, "formation_energy_ev_per_atom": -0.052, "refractive_index": 4.39, "tauc_gap_ev": 0.625, "bulk_modulus_gpa": 18.419, "shear_modulus_gpa": 9.151, "hse06_gap_between_levels_at_gamma_ev": 0.825, "failures": ["It gave no response to a field. The electrons didn't reach self-consistency."], "structure_from_the_learned_potential": {"cubic_cell_side_angstrom": 15.054, "positions_angstrom": {"Ge": [[10.443, 10.889, 10.944], [5.96, 15.016, 5.305], [13.854, 1.943, 13.728], [10.761, 1.119, 1.916], [14.265, 11.575, 5.381], [7.41, 6.456, 8.819], [10.061, 3.87, 7.575], [13.939, 1.904, 2.967], [4.073, 4.029, 3.28], [11.715, 8.167, 0.426], [13.634, 3.655, 10.483], [2.804, 8.018, 6.434], [7.131, 8.488, 12.075], [0.344, 0.303, 5.631], [7.255, 3.415, 1.046], [11.572, 0.113, 11.74]], "In": [[13.872, 5.215, 6.903], [5.593, 9.934, 8.718], [4.817, 10.773, 14.003], [14.971, 7.554, 3.841], [6.228, 2.496, 8.697], [2.875, 14.303, 13.421], [11.49, 11.721, 2.816], [4.896, 2.623, 12.653], [2.593, 3.298, 5.527], [0.254, 5.628, 13.423], [11.754, 4.995, 1.524], [4.417, 6.24, 0.055]], "Te": [[3.734, 5.495, 7.289], [7.868, 8.74, 7.677], [5.816, 6.479, 10.911], [8.145, 2.556, 10.863], [1.108, 12.683, 14.779], [2.886, 10.485, 3.668], [6.338, 11.799, 2.972], [10.117, 14.024, 13.582], [2.637, 1.984, 14.266], [6.525, 4.652, 13.907], [6.46, 8.547, 14.68], [12.853, 0.275, 5.11], [9.61, 5.33, 9.694], [8.79, 1.59, 7.028], [14.714, 11.251, 9.422], [2.615, 11.608, 9.85], [6.249, 10.832, 11.386], [14.248, 11.644, 2.789], [10.954, 3.18, 3.512], [2.696, 7.016, 12.978], [1.539, 1.076, 3.439], [5.622, 14.251, 10.124], [2.857, 14.599, 10.55], [0.899, 2.967, 12.07], [11.643, 2.732, 12.227], [9.923, 14.098, 3.402], [14.182, 4.007, 0.532], [10.109, 10.336, 0.584], [12.187, 7.484, 2.943], [10.062, 10.438, 4.846], [5.338, 1.976, 2.076], [14.91, 7.673, 10.218], [0.089, 4.77, 4.475], [6.839, 0.605, 12.445], [14.596, 14.045, 9.236], [11.802, 11.771, 13.087], [4.316, 1.15, 6.929], [12.497, 2.935, 7.995], [4.031, 3.58, 10.238], [2.295, 8.016, 2.453], [1.203, 13.003, 6.331], [9.096, 1.836, 0.027], [2.372, 4.821, 1.485], [5.55, 6.289, 2.97], [10.728, 14.42, 9.38], [12.039, 7.307, 6.697], [7.451, 1.942, 4.462], [4.889, 12.513, 7.769], [9.728, 8.474, 11.746], [13.0, 0.202, 0.96], [10.31, 6.2, 14.518], [8.696, 12.74, 10.246], [6.508, 4.897, 6.888], [14.884, 9.149, 6.216], [8.586, 9.226, 2.75], [13.027, 6.097, 11.591], [7.868, 13.508, 1.498], [12.111, 12.537, 6.599], [4.412, 13.738, 3.643], [14.023, 9.831, 12.229], [3.055, 8.77, 9.074], [4.861, 9.439, 5.312], [0.878, 5.369, 8.766], [8.061, 5.162, 2.802], [11.869, 10.425, 8.744], [10.012, 5.699, 5.709], [14.096, 14.487, 11.978], [5.373, 13.448, 14.434], [7.411, 13.337, 6.647], [14.176, 8.509, 14.718], [2.121, 10.21, 13.916], [0.872, 1.998, 7.56]]}}, "structure_relaxed_by_dft": {"cubic_cell_side_angstrom": 15.116, "positions_angstrom": {"Ge": [[10.439, 10.888, 11.259], [6.133, 15.07, 5.432], [14.177, 1.856, 13.609], [10.833, 1.18, 1.828], [14.6, 11.794, 5.192], [7.405, 6.311, 8.968], [10.14, 3.77, 7.654], [14.129, 1.805, 2.719], [4.162, 4.023, 3.309], [11.885, 8.244, 0.596], [13.363, 3.795, 10.613], [2.542, 8.396, 6.255], [7.014, 8.444, 12.221], [0.492, 0.374, 5.451], [7.365, 3.509, 1.129], [11.631, 0.117, 11.739]], "In": [[14.012, 5.221, 6.985], [5.739, 9.968, 8.848], [4.502, 10.672, 14.038], [15.049, 7.62, 3.827], [6.226, 2.31, 8.935], [2.763, 14.295, 13.422], [11.531, 11.9, 2.874], [4.66, 2.651, 12.83], [2.892, 3.476, 5.662], [0.212, 5.452, 13.284], [11.99, 4.951, 1.554], [4.398, 6.259, 0.052]], "Te": [[4.022, 5.664, 7.165], [7.92, 8.584, 7.801], [5.708, 6.376, 10.988], [8.126, 2.544, 11.128], [0.868, 12.489, 14.411], [2.592, 10.829, 2.892], [6.564, 11.9, 3.055], [10.235, 14.168, 13.658], [2.476, 1.801, 14.418], [6.492, 4.628, 14.03], [6.257, 8.59, 14.854], [12.938, 0.297, 5.132], [9.562, 5.094, 9.854], [8.944, 1.436, 7.149], [14.703, 11.381, 9.522], [2.739, 11.733, 9.738], [6.196, 10.827, 11.549], [14.304, 11.822, 2.626], [11.099, 3.149, 3.527], [2.672, 6.826, 12.918], [1.548, 0.927, 3.119], [5.709, 14.374, 10.302], [2.94, 14.696, 10.552], [0.59, 3.059, 11.597], [11.731, 2.716, 12.456], [9.861, 14.244, 3.23], [14.372, 3.889, 0.492], [10.134, 10.314, 0.72], [12.243, 7.408, 3.084], [10.265, 10.531, 4.954], [5.496, 2.011, 2.193], [15.086, 7.656, 10.165], [0.169, 4.865, 4.515], [6.659, 0.626, 12.705], [14.619, 14.111, 9.157], [11.835, 11.812, 13.354], [4.342, 1.096, 6.948], [12.621, 2.861, 8.158], [4.035, 3.64, 10.295], [2.234, 8.134, 2.288], [1.44, 13.195, 6.231], [9.19, 1.998, 15.085], [2.443, 4.839, 1.556], [5.609, 6.305, 3.066], [10.733, 14.336, 9.443], [12.038, 7.174, 7.387], [7.579, 1.991, 4.628], [5.027, 12.583, 7.894], [9.617, 8.458, 11.913], [13.055, 0.21, 0.824], [10.6, 6.239, 14.606], [8.717, 12.712, 10.435], [6.625, 4.664, 7.045], [14.968, 9.352, 6.144], [8.777, 9.178, 2.969], [12.991, 6.322, 11.583], [7.897, 13.491, 1.259], [12.464, 12.855, 6.343], [4.674, 13.868, 3.634], [13.398, 9.319, 12.48], [3.074, 8.923, 8.919], [3.939, 10.461, 5.3], [1.02, 5.522, 8.782], [8.16, 5.353, 2.822], [11.986, 10.461, 9.184], [10.374, 5.668, 5.822], [14.151, 14.498, 11.892], [4.998, 13.26, 14.807], [7.648, 13.441, 6.75], [14.366, 8.683, 14.98], [1.879, 10.053, 13.377], [0.947, 2.137, 7.341]]}}, "run_times": ["melt and quench on a learned NEP in LAMMPS, and an anneal on PET-MAD-S 1.6, 6 runs (100 atoms): 867 to 1,264 s each on 4 vCPUs (AMD EPYC).", "r²SCAN+rVV10 relaxation in VASP, 6 runs (100 atoms): 608 to 2,380 s each on 16 vCPUs (AMD EPYC, Intel Xeon).", "r²SCAN response to a field in VASP, with no result, 3 runs: 8,285 to 10,325 s each on 16 vCPUs (AMD EPYC).", "r²SCAN+rVV10 elastic constants in VASP, 6 runs (100 atoms): 800 to 1,812 s each on 16 vCPUs (AMD EPYC, Intel Xeon).", "HSE06 levels in VASP, 4 runs (100 atoms): 182 to 348 s each on 16 vCPUs (AMD EPYC).", "r²SCAN optical spectrum in VASP, 4 runs (100 atoms): 598 to 1,508 s each on 16 vCPUs (AMD EPYC).", "r²SCAN response to a field in VASP (100 atoms): 2,819 s on 16 vCPUs (AMD EPYC).", "r²SCAN+rVV10 force constants in VASP (100 atoms): 935 s on 16 vCPUs (Intel Xeon)."]}